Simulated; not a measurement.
{"formula": "ZnH2Se2O8", "space_group": "P2_1/c", "property": "orbital make-up of the electronic states", "method": {"name": "r²SCAN, with Löwdin's projections of the states", "program": "our DFT code", "known_error": "In our tests on 61 crystals, our DFT code and VASP agreed within 0.05 eV on a centre and 1 point on a share nine times in ten, but another choice of orbitals often changes a share by 10 to 60% of itself, and typically moves a centre by 0.1 eV, or by 0.3 for an early metal's d and 0.7 for a metal's p."}, "notes": ["Our DFT code projects the states on free atoms' orbitals, made orthogonal by Löwdin's method, and our own script averages over energy, so counts and shares are approximate.", "A shell's centre is the mean energy of the middle 80% of its filled states, over all its element's atoms, and its marks are the means around their 10% and 90% points. Its count includes its share of the bonds, so a formally empty shell has one too.", "In our tests against measurement (in arXiv:1505.05245 and arXiv:2007.11150), r²SCAN put the d states of Zn and Cd 1.6 to 3.2 eV too high.", "Energies are from the valence-band top, and states are counted down to −12 eV, or −17 for Zn 3d. A shell may have gaps between its marks, so its centre is a mean and needn't be a level. Weight in a distant band can pull a mark far out, and the centre too.", "The shares of the highest filled and the lowest empty state are means over any states that are degenerate with them. Those within 0.3 eV can differ, since a flatter band nearby can outweigh that state.", "These states are calculated without spin–orbit coupling, which would split Se 4p.", "The remaining notes are on the crystal's structure and ground state.", "The gap in r²SCAN is typically 20 to 30% too narrow, by our tests."], "caution": "Some of these results are doubtful; see the notes after them.", "structure": {"cell": {"a": 5.053, "b": 8.673, "c": 8.266, "beta": 118.89}, "sites": [["Zn", "2a", 0, 0, 0], ["H", "4e", 0.4277, 0.0092, 0.6429], ["Se", "4e", 0.3305, 0.6833, 0.2852], ["O", "4e", 0.0388, 0.6347, 0.3068], ["O", "4e", 0.3086, 0.5883, 0.0965], ["O", "4e", 0.3138, 0.6353, 0.7253], ["O", "4e", 0.3474, 0.1442, 0.0333]], "relaxed_in": "r²SCAN", "starting_structure": "a measured one from the Crystallography Open Database"}, "values": {"filled_shells": {"Zn 3d": {"electrons_per_atom": 9.9, "centre_eV": -3.5, "lower_mark_eV": -4.9, "upper_mark_eV": -1.6}, "H 1s": {"electrons_per_atom": 0.3, "centre_eV": -7.18, "lower_mark_eV": -10.4, "upper_mark_eV": -3.7}, "Se 4p": {"electrons_per_atom": 1.4, "centre_eV": -5.55, "lower_mark_eV": -7.0, "upper_mark_eV": -2.5}, "O 2p": {"electrons_per_atom": 4.9, "centre_eV": -2.5, "lower_mark_eV": -6.7, "upper_mark_eV": -0.4}}, "shares_within_0.3_eV_of_the_valence_band_top_percent": {"O 2p": 86, "Zn 3d": 12, "the rest": 2}, "shares_within_0.3_eV_of_the_conduction_band_bottom_percent": {"O 2p": 31, "H 1s": 6, "Se 4p": 1, "the rest": 62}, "shares_of_the_highest_filled_state_percent": {"O 2p": 91, "Zn 3d": 8, "the rest": 1}, "shares_of_the_lowest_empty_state_percent": {"O 2p": 29, "H 1s": 7, "the rest": 64}}, "ground_state": {"method": "r²SCAN", "program": "our DFT code", "energy_above_hull_meV_per_atom": 15, "magnetic_order": "none"}, "notes_on_the_results": {"notes": ["What a shell has below the lowest energy that is counted, as in the 2s bands of N, O and F, is left out, so its count can be short. That limit may run through a band here, so the marks and centres of H 1s may depend on it.", "The rest of the states lies in shells that aren't named, such as most elements' outer s, or in no orbital, as between the atoms. At the conduction-band bottom it is so large that the named shells are a poor description. Most metals' empty p shells aren't projected on, so their neighbours' counts and shares take in part of that weight."]}, "run_times": {"this_property": ["Our DFT code, r²SCAN single point with density of states (26 atoms, 60 k-points, 616-point k-mesh for the density of states): 44 s on 16 vCPUs (AMD EPYC)."]}}